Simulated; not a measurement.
{"formula": "Ba2SrWO6", "space_group": "P2_1/c", "property": "elastic stiffness", "method": {"name": "r²SCAN, from the stresses under strains of about 1% with the atoms relaxed, at 0 K", "program": "dft", "known_error": "In our tests of r²SCAN on semiconductors and insulators without moments, the bulk modulus was typically 6% from the measured one (167 crystals), and the shear modulus 4%, mostly too high (57)."}, "notes": ["The constants are the independent ones, in Voigt's notation, with x along a and y in the plane of a and b.", "The first three moduli are a polycrystal's, as Hill's means of Reuss's and Voigt's bounds, and they give the sound speeds and the Debye temperature. The hydrostatic bulk modulus is a single crystal's, in the limit of zero pressure. The minimum conductivity is Cahill's estimate of what vibrations alone would carry in the same solid fully disordered, at high temperature, and isn't the crystal's.", "An elastically stable crystal can still have unstable vibrations.", "The values leave out spin–orbit coupling.", "The remaining notes are on the crystal's structure and ground state.", "In a wide-gap oxide of Ti, V, Nb, Ta, Mo or W, the gap in r²SCAN is typically 0 to 15% below the measured edge of absorption, by our tests."], "structure": {"cell": {"a": 6.112, "b": 6.056, "c": 10.466, "beta": 125.07}, "sites": [["Ba", "4e", 0.257, 0.0169, 0.7512], ["Sr", "2a", 0, 0, 0], ["W", "2d", 0.5, 0, 0.5], ["O", "4e", 0.2113, 0.0111, 0.2811], ["O", "4e", 0.2994, 0.7039, 0.0368], ["O", "4e", 0.3415, 0.2433, 0.5393]], "relaxed_in": "r²SCAN", "starting_structure": "a calculated one from the Alexandria database"}, "values": {"bulk_modulus_GPa": 113, "shear_modulus_GPa": 38.0, "young_modulus_GPa": 103, "poisson_ratio": 0.35, "elastically_stable": true, "elastic_constants_GPa": {"C11": 174, "C12": 108, "C13": 83.2, "C22": 166, "C23": 53.9, "C33": 193, "C44": 27.0, "C55": 36.5, "C66": 45.4, "C15": -9.3, "C25": 11.5, "C35": -2.6, "C46": 3.5}, "density_g_per_cm3": 6.73, "hydrostatic_bulk_modulus_GPa": 112, "bulk_modulus_bounds_GPa": [112, 114], "shear_modulus_bounds_GPa": [35.0, 41.0], "universal_anisotropy_index": 0.88, "bulk_over_shear_modulus": 2.97, "young_moduli_along_x_y_z_GPa": [84.5, 90.9, 154], "linear_compressibilities_along_x_y_z_per_TPa": [1.72, 3.85, 3.35], "longitudinal_sound_speed_km_per_s": 4.93, "transverse_sound_speed_km_per_s": 2.38, "mean_sound_speed_km_per_s": 2.67, "debye_temperature_K": 317, "minimum_lattice_thermal_conductivity_W_per_m_K": 0.85}, "ground_state": {"method": "r²SCAN", "program": "dft", "energy_above_hull_meV_per_atom": 0, "magnetic_order": "none"}, "run_times": {"this_property": ["r²SCAN relaxation in a fixed cell for the elastic constants, 9 runs (20 atoms, 75 k-points): from 12 s (5 steps) to 29 s (4 steps) on 16 vCPUs (AMD EPYC), summing to 3.0 min."]}}